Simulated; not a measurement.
{"formula": "MgZnSeS", "space_group": "R3m", "property": "point defect", "of": {"defect": "Li on Zn's site"}, "method": {"name": "DD-RSH-CAM supercell at one k-point, with the atoms held where r²SCAN left them after a search in PBEsol, and corrected for its size", "program": "VASP 6.6.1, with our DFT code for the band gap and the permittivities, and pydefect 0.10.1 for the correction", "known_error": "Four deep acceptors' levels were 0.4 to 1.2 eV deeper than measured."}, "notes": ["Charges from +1 to −1 were calculated, in a supercell of 48 atoms whose images lie 10.6 Å apart. There, at one mean-value k-point, away from Γ, VASP relaxed ten defect structures with PBEsol, and then, with r²SCAN, the best at each charge that the defect held. A relaxation stops, often at its first step in the second functional, once it is predicted to gain under 4 meV more in the first or 8 meV in the second, and that gain is counted. One that runs out of steps may have up to 50 meV left. The size correction (after Kumagai and Oba) uses a static permittivity of 7.6 to 7.9 by axis.", "Only the nearest neighbours are listed, so longer bonds may be left out.", "The remaining notes are on the crystal's structure and ground state.", "The gap in r²SCAN is typically 20 to 30% too narrow, by our tests."], "values": {"host_band_gap_eV": 3.86, "stable_charges": [0, -1], "further_charges_may_be_stable": true, "transition_levels": [{"charges": "0/-1", "above_valence_band_eV": 0.64, "below_conduction_band_eV": 3.22}]}, "structure": {"cell": {"a": 4.011, "c": 19.619}, "sites": [["Mg", "3a", 0, 0, 0], ["Zn", "3a", 0, 0, 0.4923], ["Se", "3a", 0, 0, 0.8683], ["S", "3a", 0, 0, 0.3731]], "relaxed_in": "r²SCAN", "starting_structure": "a calculated one from the Alexandria database"}, "ground_state": {"method": "r²SCAN", "program": "our DFT code", "energy_above_hull_meV_per_atom": 26, "magnetic_order": "none"}, "notes_on_the_results": {"notes": ["VASP then ran DD-RSH-CAM on three of the defect's structures and on the perfect cell, with the atoms held. Those are the states that were stable in r²SCAN or might become so, and the hybrid hasn't tested any other charge. The valence-band top is the perfect cell's highest level, moved by r²SCAN's step from its k-point to the true top, and the gap of 3.9 eV is DD-RSH-CAM's by our DFT code. DD-RSH-CAM's share of exact exchange falls from 100% at short range to 20% at long range, which is the inverse of the crystal's electronic permittivity, and is half way between at 0.4 Å.", "As the Fermi level rises through the gap, the defect's charge goes from 0 to −1. (0/−1) lies 0.64 eV above the valence-band top and 3.22 eV below the conduction-band bottom. No positive state was found to be stable in the gap (but no starting structure put a second hole into the first one's distortion).", "Counting from the valence-band top, the study from r²SCAN's energies, in HSE06's gap of 3.0 eV, has (0/−1) at 0.60 eV. That puts (0/−1) 2.42 eV below HSE06's conduction-band bottom. That study's energy at a charge of 0 isn't plain r²SCAN's, whose self-interaction tends to spread a carrier. The trapped hole's energy is taken from its orbital, as calculated in the same structure without that carrier.", "At a charge of −1, it has 1 S at 2.37 Å and 3 Se at 2.50 Å, where Zn had 1 S at 2.34 Å and 3 Se at 2.46 Å. At a charge of 0, with one unpaired electron and 62% of the atoms' spin on one Se, it has 1 S at 2.30 Å and 3 Se at 2.46 to 2.94 Å, where Zn had 1 S at 2.34 Å and 3 Se at 2.46 Å.", "With self-interaction taken out, the study in r²SCAN traps a hole 0.60 eV from the valence-band top, at a charge of 0. Methods can differ by half an eV or more on such a carrier, even on one structure."]}, "run_times": {"this_property": ["Our DFT code, r²SCAN DFPT permittivity and Born charges with their ground state (4 atoms, 196 k-points, further k-points of its own for the field's response): 22 s on 4 vCPUs (AMD EPYC).", "Our DFT code, RPA@r²SCAN dielectric matrix at one q-point with its ground state (4 atoms, 4 k-points, 818 empty bands, 150 eV screening cutoff): 8 s on 4 vCPUs (AMD EPYC).", "Our DFT code, DD-RSH-CAM single point (4 atoms, 108 k-points): 15 s on 16 vCPUs (AMD EPYC).", "Our DFT code, r²SCAN single point (4 atoms, 108 k-points): 4 s on 4 vCPUs (AMD EPYC).", "Our DFT code, HSE06 single point (4 atoms, 108 k-points): 11 s on 16 vCPUs (AMD EPYC).", "Our DFT code, r²SCAN single point with band energies (4 atoms, 196 k-points, bands at 4 k-points): 5 s on 4 vCPUs (AMD EPYC).", "Our DFT code, r²SCAN DFPT Γ-point phonons, permittivity and Born charges with their ground state (4 atoms, 196 k-points, further k-points of its own for the field's response): 27 s on 4 vCPUs (AMD EPYC).", "pydefect, finite-size charge corrections, 19 runs: 1 to 4 s each on 4 vCPUs (AMD EPYC), summing to 49 s.", "Its runs, timed or not, include those on the perfect crystal, and the semilocal search for the defect's structures."]}}